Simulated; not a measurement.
{"formula": "Mg6Ga5N", "space_group": "R-3c", "property": "relaxed structure and formation energy", "method": {"name": "r²SCAN", "program": "dft", "known_error": "On alloys and other crystals with few anions or none in our tests, it missed measured formation enthalpies by 0.05 eV per atom and volumes by 1.5% on average. Its competing phases and elements may have used any of our builds. Put on one zero, their energies agreed within 0.13 meV per atom in nine of ten, but about one magnetic run in fifty ended in another state."}, "notes": ["A learned potential took the relaxation's first steps, and DFT finished it. No distortion of lower symmetry was looked for, except any that an order of spins or orbitals brings, so the crystal may be unstable against one.", "The hull is built from a list of measured and predicted phases of these elements, in the same method. Most of those were relaxed by a learned potential and then loosely by DFT, which in a few left the potential's cell as it was.", "The states at the Fermi level are averaged over about 0.1 eV.", "A label such as Ga1 counts that element's sites, in the structure's order.", "The formation energy is relative to hcp Mg, α-Ga and N₂ molecules.", "Our list of phases has no other structure of this formula, so none was compared."], "structure": {"cell": {"a": 6.55, "c": 34.729}, "sites": [["Mg", "36f", 0.0264, 0.4445, 0.2014], ["Ga", "12c", 0, 0, 0.1869], ["Ga", "18e", 0.7652, 0, 0.25], ["N", "6b", 0, 0, 0]], "relaxed_in": "r²SCAN", "before_relaxation": {"source": "a guess, made by putting other elements into another crystal's structure, and relaxing or resizing it with learned potentials", "space_group": "R-3c", "cell": {"a": 6.561, "c": 34.647}, "sites": [["Mg", "36f", 0.0271, 0.4442, 0.2016], ["Ga", "12c", 0, 0, 0.1878], ["Ga", "18e", 0.7634, 0, 0.25], ["N", "6b", 0, 0, 0]]}}, "values": {"formation_energy_eV_per_atom": -0.264, "energy_above_hull_meV_per_atom": 62, "cohesive_energy_eV_per_atom": 2.7, "band_gap_eV": 0.0, "states_at_fermi_level_per_eV_per_atom": 0.23, "unenhanced_sommerfeld_coefficient_mJ_per_K2_per_mol_of_atoms": 0.54, "density_g_per_cm3": 3.93, "volume_Å3_per_atom": 17.92, "magnetic_order": "none", "dimensions_of_bonding": 3, "is_polar": false, "nearest_neighbours_Å": {"Mg–N": 2.17, "Ga–Ga": 2.66}, "neighbours": {"Mg": "1 N at 2.17 Å, 5 Ga at 2.77 to 3.04 Å and 2 Mg at 3.01 Å", "Ga1": "3 Ga at 2.68 Å and 6 Mg (3 at 2.83 and 3 at 2.87 Å)", "Ga2": "4 Ga (2 at 2.66 and 2 at 2.68 Å) and 6 Mg (2 at 2.77, 2 at 2.91 and 2 at 3.04 Å)", "N": "6 Mg at 2.17 Å [NMg₆ octahedron]"}, "lowest_mixture_of_other_formulas": [{"formula": "MgGa", "space_group": "Cmcm", "share_of_atoms": 0.667, "formation_energy_eV_per_atom": -0.173, "structure_is_by_analogy": true}, {"formula": "Mg3N2", "space_group": "Ia-3", "share_of_atoms": 0.208, "formation_energy_eV_per_atom": -0.922, "structure_is_from": "the Materials Project"}, {"formula": "MgGa2", "space_group": "P6_3/mmc", "share_of_atoms": 0.125, "formation_energy_eV_per_atom": -0.149, "structure_is_from": "the Materials Project"}], "energy_above_that_mixture_meV_per_atom": 62}, "notes_on_the_results": {"notes": ["The relaxed crystal is itself among the listed phases, one built by analogy with a form of Sr₆Ga₅N.", "No moments survive from a start with parallel spins."]}, "run_times": {"relaxation_and_ground_state": ["The learned potential PET-MAD, first guess at the structure, which DFT may not use (24 atoms): 14 s on 4 vCPUs (AMD EPYC).", "r²SCAN single point, 2 runs (24 atoms): 11 s (81 k-points, light settings) and 22 s (25 k-points, spin-polarised) on 4 vCPUs (AMD EPYC).", "r²SCAN single point, 2 runs (24 atoms): 10 s (81 k-points, spin-polarised, light settings) and 13 s (256 k-points) on 16 vCPUs (AMD EPYC).", "r²SCAN relaxation, 2 runs (24 atoms, 4 steps): 12 s (108 k-points) and 22 s (256 k-points) on 16 vCPUs (AMD EPYC).", "r²SCAN single point with band energies (24 atoms, 108 k-points, bands at 68 k-points): 16 s on 16 vCPUs (AMD EPYC).", "Together these used 23 vCPU-minutes."]}}